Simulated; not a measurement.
{"formula": "TaNiAs2", "space_group": "P-3m1", "property": "electric field gradients and quadrupole couplings", "method": {"name": "r²SCAN", "program": "our DFT code", "known_error": "In our tests on 74 crystals, 83 quadrupole couplings of various elements lay typically 10% from the measured ones, and within 25% four times in five, though small ones can be far off."}, "notes": ["The gradients are for atoms at rest. Vzz is the tensor's principal value of largest size. A coupling is the size of eQVzz/h, for the isotope's tabulated quadrupole moment Q (Stone, IAEA, INDC(NDS)-0833, 2021).", "Spin–orbit coupling is left out, which can move the gradients at and beside Ta. In our tests it moved some heavy elements' by next to nothing, and Bi's in Bi₂Se₃ by over half.", "The gradient at Ni is less sure than the known error says. In our repeats of gradients over 0.3 × 10²¹ V/m² that passed our other checks, our DFT code's and VASP's sizes differed by over a quarter at 17 of 48 sites of Ni and 12 of 44 of Ir, against 4% of all others."], "caution": "Some of these results are doubtful; see the notes after them.", "structure": {"cell": {"a": 3.526, "c": 5.875}, "sites": [["Ta", "1a", 0, 0, 0], ["Ni", "1b", 0, 0, 0.5], ["As", "2d", "1/3", "2/3", 0.2817]], "relaxed_in": "r²SCAN", "starting_structure": "a calculated one from the Alexandria database"}, "values": {"sites": {"Ta": {"Vzz_1e21_V_per_m2": -13.8, "asymmetry": 0.0, "isotope": "181Ta", "quadrupole_coupling_size_MHz": 1056, "highest_NQR_line_MHz": 226}, "Ni": {"Vzz_1e21_V_per_m2": -0.15, "asymmetry": 0.0, "isotope": "61Ni", "quadrupole_coupling_size_MHz": 0.575, "highest_NQR_line_MHz": 0.287}, "As": {"Vzz_1e21_V_per_m2": 1.86, "asymmetry": 0.0, "Vzz_axis": "along c", "isotope": "75As", "quadrupole_coupling_size_MHz": 14.0, "highest_NQR_line_MHz": 7.0}}}, "ground_state": {"method": "r²SCAN", "program": "our DFT code", "energy_above_hull_meV_per_atom": 25, "magnetic_order": "none"}, "notes_on_the_results": {"notes": ["By Löwdin's projections, As's p orbital along the axis of Vzz holds 1.24 electrons, and the two across it 1.23 each on average. These counts move charge from anions to cations, so they compare only between sites with like neighbours, and to about 0.03 electron. In our tests an imbalance of under 0.2 electron followed the gradient poorly.", "At Ta and Ni, a coarser mesh of k-points may change the gradient by up to a quarter, or by 0.04 × 10²¹ V/m² where it is small."]}, "run_times": {"this_property": ["Our DFT code, r²SCAN single point with electric field gradients, 2 runs (4 atoms): 21 s (7,406 k-points) and 26 s (19,456 k-points) on 16 vCPUs (Intel Xeon).", "Our DFT code, r²SCAN single point (4 atoms, 3,600 k-points): 51 s on 4 vCPUs (Intel Xeon).", "Together these used 16 vCPU-minutes."]}}